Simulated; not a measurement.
{"formula": "Na2VO(P2O7)", "space_group": "P2_1/c", "property": "surface energy and band edges", "of": {"face": "(1 1 0)", "termination": "O, with O at 0.10 Å and O at 1.11 Å beneath it as cut"}, "method": {"name": "r²SCAN+U (U = 1 eV on V) on a slab, with HSE06 for the band edges that are marked so", "program": "dft", "known_error": "Magnets with a gap are untested, and on ten faces of other crystals ionisation energies were on average 0.8 eV too low in r²SCAN and 0.4 eV off in HSE06, and up to 1.7 and 1.1 too low. No slab in those tests had a U."}, "notes": ["The slab was started in the crystal's magnetic order, and no other was tried at the face.", "The band edges are the crystal's own, and leave out the face's states in the gap.", "The moments are sizes, for each element's outermost atoms, however deep those lie. Each is within a sphere whose radius is about 0.4 of its atom's shortest bond, so a change in that bond at the face changes the value by that alone.", "The cut isn't flat, but goes round some atoms.", "The cut breaks 10.4 Na–O (2.32 to 2.98 Å) and 4.1 V–O (2.00 to 2.05 Å) bonds per nm², for the two new faces together.", "The slab is bare and stoichiometric. A learned potential (PET-OMat) chose its cut and starting positions, from which r²SCAN+U relaxed it, with its middle held. A reconstruction may have been missed.", "The remaining notes are on the crystal's structure and ground state.", "r²SCAN+U can choose the wrong magnetic order, or give one to a crystal that really has none.", "A U can give moments to a compound with one d electron that really has none, as it does the metal SrVO₃, and VO₂, whose ions really pair."], "caution": "Some of these results are doubtful; see the notes after them.", "structure": {"cell": {"a": 7.694, "b": 13.344, "c": 6.284, "beta": 99.56}, "sites": [["Na", "4e", 0.03, 0.1306, 0.4401], ["Na", "4e", 0.4342, 0.2123, 0.34], ["V", "4e", 0.2719, 0.5753, 0.7336], ["P", "4e", 0.1404, 0.1344, 0.9609], ["P", "4e", 0.328, 0.5187, 0.252], ["O", "4e", 0.0332, 0.6393, 0.6977], ["O", "4e", 0.1351, 0.0626, 0.1463], ["O", "4e", 0.2132, 0.2359, 0.0298], ["O", "4e", 0.2159, 0.5339, 0.0294], ["O", "4e", 0.27, 0.5907, 0.4145], ["O", "4e", 0.2854, 0.0924, 0.8205], ["O", "4e", 0.3912, 0.6717, 0.8184], ["O", "4e", 0.4766, 0.0246, 0.2555]], "relaxed_in": "r²SCAN+U (U = 1 eV on V)", "starting_structure": "a calculated one from the Materials Project", "slab": {"atoms": 156, "thickness_A": 19.8, "surface_cell": {"a": 6.28, "b": 15.4, "gamma": 94.8}}}, "values": {"surface_energy_J_per_m2": 0.63, "ionisation_energy_eV": 7.19, "electron_affinity_eV": 4.85, "ionisation_energy_hse06_eV": 8.29, "electron_affinity_hse06_eV": 4.24, "gap_at_face_eV": 1.17, "filled_surface_states_above_valence_top_eV": 0.89, "empty_surface_states_below_conduction_bottom_eV": 0.29, "tensile_surface_stress_averaged_over_directions_N_per_m": 0.1, "outer_atoms_move_out_from_slab_middle_A": {"O": -0.05}, "moment_within_spheres_of_topmost_atoms_μB": {"V": 0.71}, "their_moment_within_spheres_in_the_crystal_μB": {"V": 0.74}}, "ground_state": {"method": "r²SCAN+U", "program": "dft", "energy_above_hull_meV_per_atom": 9, "magnetic_order": "ferrimagnetic", "kind_of_order_is_decided_in_this_method": false}, "notes_on_the_results": {"notes": ["In HSE06 the crystal and the slab may have their open shells in different states, so its band edges are less sure.", "In the slab's middle, the orbitals that have a U started from the crystal's own filling. Near its faces they went on from a thinner slab's, which had started from that too. The free atoms were slightly shaken. Some or all of the outer V ions ended in another filling than the crystal's. The outer ions' other fillings weren't searched, and one may lie lower.", "Another cut of this face gives 0.63 J/m².", "The remaining notes are on the crystal's structure and ground state.", "Learned potentials relaxed some other structures of this formula and put them higher, and DFT didn't calculate them, so one may still be lower.", "The magnetic order is undecided, since the lowest states are too close to rank with confidence.", "The gap depends on the order: in r²SCAN+U and on the same k-points, another state, with opposed spins and no net moment, has a gap that is 0.17 eV wider."]}, "run_times": {"this_property": ["The learned potential PET-OMat, first guess at the structure, which DFT may not use (52 atoms): 15 s on 4 vCPUs (Intel Xeon).", "The learned potential PET-OMat, screening and relaxations of candidate slabs, 6 runs: from 9 s (at most 96 atoms) to 24 min (at most 200 atoms, 11 faces) on 16 vCPUs, summing to 38 min.", "r²SCAN+U relaxation in a fixed cell, 13 runs (spin-polarised): from 53 s (52 atoms, 9 k-points, cell with vacuum, 8 steps) to 12 min (104 atoms, 6 k-points, cell with vacuum, 9 steps) on 16 vCPUs, summing to 53 min.", "r²SCAN+U single point, 18 runs (spin-polarised): from 13 s (52 atoms, 4 k-points, cell with vacuum) to 12 min (156 atoms, 8 k-points, cell with vacuum) on 16 vCPUs, summing to 39 min.", "r²SCAN+U single point with band energies, 6 runs (spin-polarised): from 34 s (52 atoms, 12 k-points, bands at 1 k-point) to 12 min (156 atoms, 8 k-points, bands at 17 k-points, cell with vacuum) on 16 vCPUs, summing to 33 min.", "HSE06 single point with band energies (52 atoms, 12 k-points, bands at 2 k-points, spin-polarised): 1.7 min on 32 vCPUs (Intel Xeon).", "HSE06 single point, 2 runs (52 atoms, 4 k-points, spin-polarised, cell with vacuum): 18 to 41 min each on 16 vCPUs.", "HSE06 single point, 3 runs (104 atoms, 2 k-points, spin-polarised, cell with vacuum): 41 to 53 min each on 32 vCPUs (Intel Xeon), summing to 2.4 h.", "Together these used 137 vCPU-hours.", "These runs were for 5 cuts of its faces together."]}}